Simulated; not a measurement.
{"formula": "Rb2CuIrCl6", "space_group": "P-3m1", "property": "refractive index and optical absorption", "method": {"name": "r²SCAN+rVV10 by independent particles, moved to HSE06's gap, without excitons, local fields, phonons or spin–orbit coupling", "program": "dft", "known_error": "In our tests on 54 crystals with direct gaps over 1.2 eV, it missed the refractive index measured below the gap by 3% on average, while Abbe numbers were about a quarter too high, and absorption near the edge was often only half the measured."}, "notes": ["If this gap lies between the filled and the empty d levels of Ir, excitations within that shell can absorb light far below it.", "The onsets share the error of HSE06's gap. We have no test on such crystals, and in our tests on nine compounds of Pd, Pt or Ir without moments, none an oxide, fluoride or chloride, HSE06 missed the measured gap by 0.3 eV on average, either way.", "The remaining notes are on the crystal's structure and ground state.", "r²SCAN binds monovalent Cu in halides too weakly against divalent Cu and the metal, by 0.3 to 0.5 eV for each Cu atom in our tests against measurement. So it makes the real CuCl, CuBr and CuI unstable, and halides with less Cu too stable.", "r²SCAN+rVV10 puts Cu's and Ag's filled d levels too high, so such a compound's gap is typically 1 to 2 eV too narrow, and can close."], "caution": "Some of these results are doubtful; see the notes after them.", "values": {"refractive_index_at_long_wavelengths": 1.89, "electronic_permittivity": 3.56, "refractive_index_at_589_nm": 1.96, "refractive_index_at_589_nm_by_polarisation": {"across c": 1.9, "along c": 2.07}, "birefringence_at_long_wavelengths": 0.106, "birefringence_at_589_nm": 0.176, "abbe_number": null, "onset_of_direct_absorption_at_1_per_μm_eV": 2.72, "onset_above_band_gap_eV": 0.17, "onset_of_direct_absorption_at_10_per_μm_eV": 2.91, "direct_absorption_at_589_nm_per_μm": 0, "efficiency_of_an_ideal_solar_cell_0.5_μm_thick_by_direct_absorption_percent": 8.0}, "structure": {"cell": {"a": 6.889, "c": 5.929}, "sites": [["Rb", "2d", "1/3", "2/3", 0.259], ["Cu", "1a", 0, 0, 0], ["Ir", "1b", 0, 0, 0.5], ["Cl", "6i", 0.1619, 0.8381, 0.7316]], "relaxed_in": "r²SCAN+rVV10", "starting_structure": "a calculated one, made by putting other elements into a structure from the Materials Project or the Crystallography Open Database and relaxing it with the learned potential PET-OMat"}, "ground_state": {"method": "r²SCAN+rVV10", "program": "dft", "energy_above_hull_meV_per_atom": 35, "magnetic_order": "none"}, "notes_on_the_results": {"notes": ["Every transition is moved up by 1.53 eV, which makes the least direct gap 2.64 eV, as in HSE06. The band gap in HSE06 is 2.55 eV, and without phonons nothing is absorbed between the two.", "The transition across r²SCAN+rVV10's least direct gap, at L, is forbidden or nearly so: its Kane energy 2|p|²/m is under 0.01 eV. No transition at that point up to 3.0 eV higher has a mean Kane energy of 1 eV.", "Some polarisation reaches 1 per μm at 2.68 eV, and at 2.76 eV all of them do, a spread of 0.08 eV. By axis, it is first reached at 2.68 eV across c and 2.76 eV along c.", "Up to 10 eV, the mean ε₂, smoothed by 0.1 eV, has peaks of 1.5 at 3.2 eV, 0.27 at 4.5 eV, 3.4 at 6.4 eV and 5.1 at 8.1 eV.", "The mean index rises by 0.0979 from 656 to 486 nm, for an Abbe number of 9.8, which doesn't count, since the crystal absorbs at or near those wavelengths.", "Sunlight (AM1.5G) offers 5.6 mA/cm² above the band gap of 2.55 eV, of which a film 500 nm thick on a mirror, with no reflection at its front, absorbs 3.9 by direct transitions. With only the radiative loss of a perfect absorber with that gap, a film's efficiency would be 8.0%. That is as uncertain as the absorption near the edge.", "The shift exceeds the gap that it corrects, so the strength of the absorption near the edge is uncertain. If p, d or f levels of Ir form a band edge, spin–orbit coupling mixes them, which can brighten a weak or forbidden transition, though not one that parity forbids, and can shrink the spread between polarisations.", "Spin–orbit coupling, which is left out, widens the least direct gap by 0.07 eV, and may move the onsets by as much."]}, "run_times": {"this_property": ["HSE06 single point with band energies (10 atoms, 80 k-points, bands at 4 k-points): 26 s on 16 vCPUs (Intel Xeon).", "r²SCAN+rVV10 single point with independent-particle optics (10 atoms, 80 k-points, 99 bands, k·p interpolation between the k-points): 38 s on 4 vCPUs (Intel Xeon).", "r²SCAN+rVV10 single point with independent-particle optics (10 atoms, 80 k-points, 1 k-point for the optics, 21 empty bands): 28 s on 4 vCPUs (Intel Xeon).", "Together these used 11 vCPU-minutes."]}}